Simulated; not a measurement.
{"formula": "LaRhAl4", "space_group": "Cmcm", "property": "plasma frequency and Fermi velocity", "method": {"name": "r²SCAN", "program": "The DFT code and BoltzTraP2 26.3.1", "known_error": "In our tests on 28 metals, its plasma frequencies missed the measured ones by 13% in the median and were mostly too high, most of all in the magnets Fe and FeSn, at 1.7 and 2.6 times the measured."}, "notes": ["BoltzTraP2 interpolated the bands from 436 irreducible k-points. The sums over the Fermi surface are at 300 K, without spin–orbit coupling. The plasma frequency is Drude's, unscreened. All electrons are taken to have one mean free path λ, which isn't calculated. Correlations that make electrons heavier are left out."], "structure": {"cell": {"a": 4.244, "b": 16.27, "c": 6.722}, "sites": [["La", "4c", 0, 0.3851, 0.25], ["Rh", "4c", 0, 0.7232, 0.25], ["Al", "4a", 0, 0, 0], ["Al", "4c", 0, 0.5766, 0.25], ["Al", "8f", 0, 0.1907, 0.0547]], "relaxed_in": "r²SCAN", "starting_structure": "a calculated one from the Alexandria database"}, "values": {"plasma_frequency_eV": 4.29, "rms_fermi_velocity_1e5_m_per_s": 6.43, "resistivity_times_mean_free_path_1e-16_ohm_m2": 18.3, "lowest_plasma_frequency_eV": 2.63, "highest_plasma_frequency_eV": 5.4, "resistivity_times_mean_free_path_along_best_axis_1e-16_ohm_m2": 11.2, "resistivity_times_mean_free_path_along_worst_axis_1e-16_ohm_m2": 43.8}, "ground_state": {"method": "r²SCAN", "program": "dft", "energy_above_hull_meV_per_atom": 52, "magnetic_order": "none"}, "notes_on_the_results": {"notes": ["The plasma frequency is 5.40 eV along a, 4.37 along c and 2.63 along b, with a root mean square of 4.29. On their own k-mesh, these sums have 0.33 states per eV and atom at the Fermi level.", "The resistivity times λ is 11.2 × 10⁻¹⁶ Ω m² along a, 19.3 along c and 43.8 along b, with a harmonic mean of 18.3.", "The remaining notes are on the crystal's structure and ground state.", "Another structure of this formula, one built by analogy with a form of LaCoAl₄, in space group Pmma, lies 30 meV per atom below the crystal."]}, "run_times": {"this_property": ["r²SCAN single point with band energies, 5 runs (12 atoms, 200 k-points): from 7 s (bands at 80 k-points) to 21 s (bands at 436 k-points) on 16 vCPUs, summing to 62 s.", "BoltzTraP2, band interpolation and Boltzmann transport, 3 runs (12 atoms, 6 bands): from 4 s (186 irreducible k-points) to 5 s (436 irreducible k-points) on 4 vCPUs (Intel Xeon), summing to 14 s.", "Together these used 17 vCPU-minutes."]}}